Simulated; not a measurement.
{"formula": "Sc4SbTe4", "space_group": "C2/m", "property": "optical response and colour of a metal", "method": {"name": "r²SCAN+rVV10", "program": "dft", "known_error": "In our tests on 21 metals, its reflectance near 633 nm missed the measured one by 4 percentage points in the median, but by 19 to 28 in copper, TiN and AuAl₂, and in an earlier test by 38 in VN."}, "notes": ["The spectrum is that of independent particles, without local fields or spin–orbit coupling. The free electrons' damping isn't calculated, but taken as 0.1 eV. The transitions between bands are smeared by 0.1 eV, and their lifetimes, which would smooth peaks and dips, are left out.", "A reflectance is a flat surface's at normal incidence, and the colour is that of its mirror reflection in daylight. They and ε are means over polarisations. The film is free-standing and has that mean ε, and the sunlight is AM1.5G. The sphere is far smaller than the wavelength, and a value for a range is a mean over photon energy.", "The lowest plasmon is taken as the first energy at which ε₁ rises through zero with an ε₂ under 2, or under 5 if that zero is sharp. The strongest peak of energy loss can lie far higher. Over 8 eV ε₁ often grazes zero, so the plasmon can be many eV wide, and another zero could have counted. Its energy hasn't been tested against measurement."], "values": {"unscreened_plasma_energy_of_free_electrons_eV": 2.76, "least_unscreened_plasma_energy_over_polarisations_eV": 2.37, "polarisation_of_plasmon_and_onset": "in the direction in which the crystal conducts best", "lowest_plasmon_eV": 16.33, "interband_onset_eV": null, "reflectance_percent": {"450 nm": 38, "550 nm": 37, "633 nm": 37, "650 nm": 37}, "permittivity_at_633_nm": {"ε1": 10, "ε2": 9.9}, "interband_ε2": {"0.5 eV": 4.4, "0.75 eV": 3.4, "1 eV": 2.3, "1.25 eV": 4.2, "1.5 eV": 6.6, "2 eV": 9.9, "3 eV": 10, "5 eV": 6.7}, "colour_CIELAB": {"L*": 67, "a*": -1, "b*": 0, "C*": 1}, "sunlight_absorbed_by_an_opaque_piece_percent": 64, "daylight_through_a_10_nm_film_percent": 38, "width_of_hyperbolic_range_eV": 0.0, "absorption_of_a_small_sphere_in_water_um2_per_um3": {"400 to 700 nm": 12, "700 to 1350 nm": 3.8}, "mean_interband_ε2_from_800_to_2500_nm": 4.2}, "structure": {"cell": {"a": 13.722, "b": 4.116, "c": 10.125, "beta": 120}, "sites": [["Sc", "4i", 0.1982, 0, 0.3042], ["Sc", "4i", 0.4022, 0, 0.0987], ["Sb", "2a", 0, 0, 0], ["Te", "4i", 0.1978, 0, 0.7967], ["Te", "4i", 0.4015, 0, 0.5982]], "relaxed_in": "r²SCAN+rVV10", "starting_structure": "a calculated one from the Alexandria database"}, "ground_state": {"method": "r²SCAN+rVV10", "program": "dft", "energy_above_hull_meV_per_atom": 6, "magnetic_order": "none"}, "notes_on_the_results": {"notes": ["The free electrons' plasma energy is 2.76 eV (3.0 along b, 2.9 at 47° from a and 2.4 at 17° from c). The plasmon is given for light polarised in the direction in which the crystal conducts best. That polarisation's ε₁ first rises through zero at 0.81 eV, but with an ε₂ of 3.5 that is too damped to count as a plasmon. With such a loss a zero counts only if its width is under a fifth of its energy, and this one's width is 0.19 eV, which depends on the assumed damping. The lowest zero that is sharp, or has little loss, is the plasmon at 16.33 eV.", "Up to 8 eV, the mean ε₂ of the transitions between bands has local peaks of 6.1 at 0.6 eV and 11 at 2.6 eV. For light polarised in the direction in which the crystal conducts best, the ε₂ of the transitions between bands is already over 1 at 0.3 eV, the lowest energy that is looked at, so no onset is given. A clear window, in which it stays under 1 just above the plasmon, is looked for only where the plasmon lies under 5 eV.", "At 633 nm, depending on the polarisation, the reflectance runs from 35 to 39%, a contrast of 4 points.", "Between 0.5 and 5 eV, a small sphere of it in water absorbs with its most prominent peak at 0.72 eV, where its cross-section for each volume is 18 μm² per μm³ and ε is −3.1 + 2.7i for the polarisation that absorbs most. By 5 eV that cross-section has risen further, to 56. The sphere's plasmon needs ε₁ near −3.5 and a small ε₂.", "From 6.32 eV to 6.74 eV, ε₁ is negative for one polarisation and positive for another, and that is the widest of several such stretches. But to count as hyperbolic it has to be larger in size than ε₂ in both, and no such range is 0.05 eV wide. Within that stretch it comes nearest at 6.57 eV, where ε is −0.57 + 5.7i along b and 0.57 + 5.7i at 28° from c."]}, "run_times": {"this_property": ["r²SCAN+rVV10 single point with independent-particle optics (9 atoms, 288 k-points, 88 empty bands): 22 min on 16 vCPUs (AMD EPYC)."]}}